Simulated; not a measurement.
{"formula": "AgCrSe2", "space_group": "R-3m", "property": "altermagnetism and spin splitting", "method": {"name": "r²SCAN", "program": "dft", "known_error": "Its classing of a given order agreed with a second analysis for all 137 antiferromagnets in our tests, so it is as sure as the calculated order and structure."}, "notes": ["These values belong to the calculated collinear order, which may well not be the real one, and another order would have others.", "The remaining notes are on the crystal's structure and ground state.", "The crystal lies 33 meV per atom above another structure of this formula, a measured one (COD 9012117) in space group R3m.", "r²SCAN can choose the wrong magnetic order, or give one to a crystal that really has none."], "caution": "The crystal's structure or ground state is in some doubt; see the notes after the results.", "structure": {"cell": {"a": 3.72, "c": 19.918}, "sites": [["Ag", "3a", 0, 0, 0], ["Cr", "3b", 0, 0, 0.5], ["Se", "6c", 0, 0, 0.2372]], "relaxed_in": "r²SCAN", "starting_structure": "a calculated one from the Alexandria database"}, "values": {"is_altermagnet": false, "largest_spin_moment_within_a_sphere_μB": 3.01}, "measured": ["Measured on AgCrSe2 (R3m): ordered moment 2.7 μB (for Cr, neutron diffraction).", "Measured on AgCrSe2 (R3m): ordered moment 2.55 μB (for Cr, powder neutron diffraction).", "Measured on CrAgSe2 (R3m): ordered moment 2.53 μB (for Cr, at 1.5 K, by neutron diffraction, on a powder)."], "ground_state": {"method": "r²SCAN", "program": "dft", "energy_above_hull_meV_per_atom": 33, "magnetic_order": "antiferromagnetic"}, "notes_on_the_results": {"notes": ["In the calculated order, spins are parallel out to 6.44 Å, and opposed in all of the Cr–Cr pairs at 6.98 Å and in none at 7.44 Å. The real crystal's pattern can be another.", "It isn't an altermagnet, since a translation takes one spin's atoms to the other's, which makes the two spins' bands the same at every k-point. None of the orders that were searched is one.", "The remaining notes are on the crystal's structure and ground state.", "Without a U, the gap in r²SCAN of a compound with moments on an open d shell can be several times too narrow."]}}